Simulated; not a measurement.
{"formula": "CaGa2O4", "space_group": "Pnma", "property": "vacancy", "of": {"defect": "Ca vacancy", "charge": 0}, "method": {"name": "r²SCAN supercell, relaxed in a fixed cell", "program": "dft", "known_error": "In 25 pure metals the vacancy's energy was 0.3 eV from the measured one on average and up to 1.1 eV off, and five vacancies other than O's in compounds with a gap were 0.2 to 1.1 eV too low; no alloy or metallic compound was checked, and of magnetic compounds only two oxides, whose O vacancies were 0.3 and 0.9 eV too high."}, "notes": ["It is in a supercell of 112 atoms that repeats every 10.9 Å.", "In the compound the chemical potential of Ca is at most its element's, and wherever it is lower, the vacancy costs less by as much.", "Only the neutral defect was calculated, though in a crystal with a gap a charged one may cost less.", "The remaining notes are on the crystal's structure and ground state.", "A real form can lie above another if it is made at high pressure or temperature. DFT can also misrank two forms, as r²SCAN puts rutile above anatase, and hcp Co above bcc.", "The gap in r²SCAN is typically 20 to 30% too narrow, by our tests."], "caution": "Some of these results are doubtful; see the notes after them.", "values": {"formation_energy_with_its_atom_put_in_its_element_eV": 8.33, "element_as": "fcc Ca (space group Fm-3m)", "change_of_net_moment_muB": 0.0}, "structure": {"cell": {"a": 9.115, "b": 2.984, "c": 10.565}, "sites": [["Ca", "4c", 0.2426, 0.25, 0.1547], ["Ga", "4c", 0.0645, 0.25, 0.3885], ["Ga", "4c", 0.0821, 0.25, 0.8959], ["O", "4c", 0.0818, 0.25, 0.5721], ["O", "4c", 0.2958, 0.25, 0.8394], ["O", "4c", 0.3824, 0.25, 0.5222], ["O", "4c", 0.4732, 0.25, 0.2836]], "relaxed_in": "r²SCAN", "starting_structure": "a calculated one from the Materials Project"}, "ground_state": {"method": "r²SCAN", "program": "dft", "energy_above_hull_meV_per_atom": 8, "magnetic_order": "none"}, "notes_on_the_results": {"notes": ["With no atom moved, it would take 10.39 eV in a run without spin, and perhaps far less with spin.", "Relaxing moves the nearest atoms: 8 O by between 0.38 Å inwards and 0.13 Å outwards. That counts only the distance from the site, and the whole move is up to 0.95 Å. The distances that shorten by 0.4 Å or more, to under 3.6 Å, are 1 O–O from 2.79 to 1.48 Å, 1 Ga–O from 3.22 to 2.80 Å, 1 Ga–O from 3.88 to 2.96 Å, 1 Ga–O from 3.88 to 3.13 Å, 1 O–O from 3.09 to 2.68 Å and 1 O–O from 4.09 to 3.46 Å.", "The crystal's gap in r²SCAN is 4.06 eV, and the vacancy leaves no level deep in it, and no free electrons or holes. Its filled levels lie up to about 0.2 eV above the valence band.", "A learned potential (PET-OMat) gave DFT its first guess, and found no other low minimum by pushing the atoms around this vacancy. Four further starting structures for DFT had a new bond between two of the vacancy's anions. One of those gave the lowest form. Also relaxed: the same site from its first guess, 0.66 eV higher (its largest move is Ga's 0.22 Å); the same site from a starting structure with bonded anions, 0.98 eV higher (its largest move is O's 1.13 Å and its shortest new contact is O–O at 1.52 Å); the same site from a starting structure with bonded anions, 1.06 eV higher (its largest move is O's 1.14 Å, its shortest new contact is O–O at 1.51 Å and its highest filled level lies about 0.3 eV above the valence band).", "The remaining notes are on the crystal's structure and ground state.", "The crystal lies 8 meV per atom above another structure of this formula, a measured one (COD 2002270) in space group Pna2_1."]}, "run_times": {"this_property": ["The learned potential PET-OMat, relaxations of a supercell with a vacancy (111 atoms, 1 defect position): 44 s on 16 vCPUs (AMD EPYC).", "r²SCAN relaxation in a fixed cell, 8 runs (4 k-points): from 40 s (112 atoms, 5 steps) to 2.8 min (111 atoms, spin-polarised, 11 steps) on 16 vCPUs, summing to 11 min.", "r²SCAN single point, 18 runs (111 atoms): from 34 s (4 k-points) to 79 s (16 k-points) on 16 vCPUs (AMD EPYC), summing to 16 min.", "r²SCAN single point, 2 runs (28 atoms): 14 s (16 k-points) and 24 s (64 k-points) on 4 vCPUs (AMD EPYC).", "Together these used 7.4 vCPU-hours.", "Its runs, timed or not, include those on the perfect crystal, but not any shared ones behind its element's energy."]}}